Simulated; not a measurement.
{"formula": "ScZr2Ni9", "space_group": "P4/mmm", "property": "Bader charges", "method": {"name": "r²SCAN, with Bader's analysis of the density", "program": "our DFT code", "known_error": "In our tests on over 100 crystals, our DFT code's and VASP's mean charges of an element differed by 0.01 e in the median, and by about 0.3 e at most, in perchlorates, where our DFT code's match a calculation with all the electrons."}, "notes": ["A Bader charge is not an oxidation state: in a salt it's usually smaller, and in an alloy it also counts how the atoms share the space.", "Our own script averages the atoms' charges, and gives any maximum of the density on a bond between two like atoms of a non-metal or metalloid to those atoms.", "Electrons between the atoms, as in an electride, count as an atom's unless the density has a maximum there."], "values": {"mean_charges_e": {"Sc": 1.51, "Zr": 1.56, "Ni": -0.51}, "mean_basin_volumes_Å3": {"Sc": 9.3, "Zr": 12.0, "Ni": 13.2}}, "structure": {"cell": {"a": 3.701, "c": 11.085}, "sites": [["Sc", "1a", 0, 0, 0], ["Zr", "2g", 0, 0, 0.3302], ["Ni", "1c", 0.5, 0.5, 0], ["Ni", "2e", 0, 0.5, 0.5], ["Ni", "2h", 0.5, 0.5, 0.3336], ["Ni", "4i", 0, 0.5, 0.1654]], "relaxed_in": "r²SCAN", "starting_structure": "a calculated one from the Alexandria database"}, "ground_state": {"method": "r²SCAN", "program": "our DFT code", "energy_above_hull_meV_per_atom": 26, "magnetic_order": "none"}, "run_times": {"this_property": ["Our DFT code, r²SCAN single point with Bader charges (12 atoms, 588 k-points): 27 s on 4 vCPUs (AMD EPYC)."]}}